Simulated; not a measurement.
{"conductor": "NiSi (MnP type)", "space_group": "Pnma", "boundary": "(101) twin boundary", "disorientation_deg": 85, "series": ["The resistance of grain boundaries in NiSi (MnP type): twins by 180° about the boundary's normal", "The resistance of the (101) twin boundary in MnP type conductors"], "method": "Landauer transmission at zero bias between two semi-infinite perfect crystals, from plane-wave PAW DFT in our DFT code, in r²SCAN, PBEsol and LAK (the meta-GGA of Lebeda, Aschebrock and Kümmel), all on one structure. The junction's potential comes from a slab of 212 atoms, with about 15 Å or more of each crystal, k-points that span 38 Å or more, a Gaussian smearing of 0.1 eV and no search for lower electronic states. The program then solved that slab again with Fermi–Dirac occupations at 300 K, on k-points that it chose for an error of 1% in the resistance (130 inequivalent ones in r²SCAN, where the table of runs counts the first run's). Each crystal's potential comes from a bulk run of its own. The plane waves fade out smoothly around 480 eV in r²SCAN, 360 eV in PBEsol and 570 eV in LAK. The conductance per area, G, is averaged over the electrons' energies at 300 K, with the atoms at rest, and is summed over 570 inequivalent k-points in r²SCAN, which the program refined. With G₁ and G₂ the perfect crystals' ballistic conductances, the specific resistance is 1/G − (1/G₁ + 1/G₂)/2, a formula that takes the arriving electrons' directions to be randomised. 1 fΩ m² is 10⁻¹⁵ Ω m².", "structure_found_by": "The clean boundary is flat, ordered and at 0 K. 978 trials on interatomic potentials, ranked by the learned potential PET-MAD, proposed its forms, at the crystal's own composition. r²SCAN relaxed the best in a periodic bicrystal, whose boundaries are about 13 Å apart, and this is the lowest that ended soundly, or the simplest that ties with it. It was then set between two perfect crystals at r²SCAN's lattice, which were held at the offset of that bicrystal's grains, and r²SCAN relaxed the 20 Å between them again, in a slab with about 7 Å or more of each.", "tests": "On 15 ordered grain boundaries in 11 conductors, 25 Å of each crystal in the slab changed the resistance by at most 0.5%. Relaxing a region about 10 Å thicker around each of those boundaries changed its resistance by at most 2%. As a second code, SIESTA with TBtrans repeated 200 of our smaller ordered boundaries in PBEsol, on the same structures and by the same formula. Of those, 95 had a guest, and 183 were drawn at random. It gave no result on 2 more. Our DFT code's whole resistance differed from SIESTA's by a median 1.3%, and by at most 20%.", "lab_check": "We found no usable measurement of the resistance of a boundary or fault in such a compound. On elemental metals' clean boundaries this method missed its lab check, as in earlier studies, since real polycrystals resisted up to several times as much.", "doubts": ["Some of these results are doubtful; see the notes after them."], "results": {"r²SCAN": {"specific_resistance_fOhm_m2": 1.64, "conductance_per_fOhm_m2": 0.3084, "perfect_crystal's_ballistic_conductance_per_fOhm_m2": 0.625, "percent_of_channels_reflected": 50.6, "program's_estimate_of_the_k_sum's_error_in_the_conductance_percent": 0.5}, "PBEsol": {"specific_resistance_fOhm_m2": 1.58, "conductance_per_fOhm_m2": 0.3168, "perfect_crystal's_ballistic_conductance_per_fOhm_m2": 0.633, "percent_of_channels_reflected": 49.9, "program's_estimate_of_the_k_sum's_error_in_the_conductance_percent": 0.6}, "LAK": {"specific_resistance_fOhm_m2": 1.71, "conductance_per_fOhm_m2": 0.3002, "perfect_crystal's_ballistic_conductance_per_fOhm_m2": 0.619, "percent_of_channels_reflected": 51.5, "program's_estimate_of_the_k_sum's_error_in_the_conductance_percent": 0.5}}, "range_across_methods_as_percent_of_their_mean": 8.4, "resistivity_that_one_such_boundary_across_a_line_every_10_nm_would_add_uOhm_cm": {"r²SCAN": 16.4, "PBEsol": 15.8, "LAK": 17.1}, "copper_calculated_likewise": {"boundary": "Σ5 (210)[001] symmetric tilt boundary", "specific_resistance_fOhm_m2": {"r²SCAN": 0.142, "PBEsol": 0.14, "LAK": 0.146}, "this_boundary's_over_that": {"r²SCAN": 12, "PBEsol": 11, "LAK": 12}}, "the_boundary": {"about": "In r²SCAN, for the clean boundary in the periodic bicrystal. A bond joins unlike atoms within 2.94 Å. An atom is disturbed if its neighbours lie, as a root mean square, over a tenth of the shortest bond from their places in either grain.", "lattice_constants_A": [5.111, 3.345, 5.569], "energy_J_m2": 0.573, "excess_volume_A3_per_A2": 0.15, "repeat's_area_A2": 50.6, "the_boundary's_plane_is": "a glide plane", "disturbed_atoms_per_nm2": 39.6, "net_bonds_missing_per_nm2": 7.9, "shortest_distances_A": {"bicrystal": {"Ni–Ni": 2.54, "Ni–Si": 2.23, "Si–Si": 2.62}, "bulk": {"Ni–Ni": 2.64, "Ni–Si": 2.26, "Si–Si": 2.65}}}, "its_electrons": {"method": "r²SCAN", "percent_reflected_at_0.15_eV_below_the_Fermi_level_at_it_and_0.15_eV_above": [52, 51, 51], "least_and_most_Bader_charge_e": {"between_the_crystals": {"Si": [0.47, 0.64], "Ni": [-0.82, -0.4]}, "in_the_lower_crystal": {"Ni": -0.52, "Si": 0.53}}}, "structure": {"repeat_in_the_plane_A": [[6.6893, 0.0, 0.0], [0.0, 7.5588, 0.0]], "lower_crystal": {"fills_the_heights_below_A": 3.572, "vectors_A": [[3.3447, 0.0, 0.0], [0.0, 7.5588, 0.0], [0.0, -3.4559, 3.7655]], "atoms_A": [["Ni", -0.836, 4.366, 5.522], ["Ni", 0.836, 0.64, 5.464], ["Ni", 0.836, -0.587, 7.807], ["Ni", -0.836, 3.14, 7.865], ["Si", -0.836, 1.29, 3.886], ["Si", 0.836, 2.85, 6.305], ["Si", 0.836, 2.489, 9.443], ["Si", -0.836, 0.93, 7.024]]}, "atoms_between_A": [["Si", 5.853, 1.29, 3.887], ["Si", 2.508, 1.29, 3.888], ["Ni", 0.836, 2.866, 4.049], ["Ni", 4.181, 2.866, 4.049], ["Ni", 5.854, 6.597, 4.1], ["Ni", 2.507, 6.597, 4.1], ["Ni", 0.836, 0.643, 5.477], ["Ni", 4.181, 0.641, 5.473], ["Ni", 5.854, 4.364, 5.521], ["Ni", 2.508, 4.364, 5.521], ["Si", 0.836, 5.949, 5.679], ["Si", 4.181, 5.942, 5.666], ["Si", 0.836, 2.856, 6.319], ["Si", 4.181, 2.851, 6.315], ["Si", 5.856, 0.928, 7.045], ["Si", 2.506, 0.928, 7.045], ["Si", 5.854, 5.392, 7.64], ["Si", 2.507, 5.392, 7.64], ["Ni", 4.181, 6.973, 7.785], ["Ni", 0.836, 6.973, 7.826], ["Ni", 5.848, 3.133, 7.879], ["Ni", 2.514, 3.132, 7.879], ["Ni", 0.836, 4.772, 9.187], ["Ni", 4.181, 4.736, 9.192], ["Ni", 5.858, 0.919, 9.311], ["Ni", 2.504, 0.919, 9.311], ["Si", 0.836, 2.483, 9.45], ["Si", 4.181, 2.484, 9.509], ["Si", 4.181, 6.941, 10.015], ["Si", 0.836, 6.975, 10.136], ["Si", 5.856, 5.041, 10.745], ["Si", 2.506, 5.041, 10.745], ["Ni", 0.836, 3.53, 11.423], ["Si", 5.848, 1.966, 11.509], ["Si", 2.514, 1.966, 11.509], ["Ni", 4.181, 3.573, 11.558], ["Ni", 5.727, 7.206, 11.63], ["Ni", 2.635, 7.205, 11.63], ["Ni", 2.244, 4.959, 12.985], ["Ni", 6.118, 4.959, 12.985], ["Si", 0.836, 6.88, 13.028], ["Si", 4.181, 6.207, 13.116], ["Si", 4.181, 2.428, 13.541], ["Si", 0.836, 3.101, 13.63], ["Ni", 6.118, 1.179, 13.673], ["Ni", 2.244, 1.179, 13.673], ["Ni", 5.727, 3.426, 15.027], ["Ni", 2.635, 3.426, 15.027], ["Ni", 4.181, 7.352, 15.1], ["Si", 2.514, 5.746, 15.149], ["Si", 5.848, 5.746, 15.149], ["Ni", 0.836, 7.309, 15.235], ["Si", 2.506, 1.262, 15.913], ["Si", 5.856, 1.262, 15.913], ["Si", 0.836, 3.195, 16.522], ["Si", 4.181, 3.161, 16.643], ["Si", 4.181, 6.264, 17.149], ["Si", 0.836, 6.262, 17.207], ["Ni", 5.858, 4.698, 17.347], ["Ni", 2.504, 4.699, 17.347], ["Ni", 4.181, 0.956, 17.465], ["Ni", 0.836, 0.992, 17.471], ["Ni", 2.514, 6.912, 18.778], ["Ni", 5.848, 6.912, 18.778], ["Ni", 0.836, 3.194, 18.832], ["Ni", 4.181, 3.194, 18.873], ["Si", 2.507, 1.612, 19.018], ["Si", 5.854, 1.612, 19.018], ["Si", 2.506, 4.708, 19.613], ["Si", 5.856, 4.708, 19.613], ["Si", 0.836, 6.635, 20.339], ["Si", 4.181, 6.63, 20.343], ["Si", 0.836, 2.17, 20.979], ["Si", 4.181, 2.163, 20.992], ["Ni", 5.854, 0.584, 21.136], ["Ni", 2.508, 0.584, 21.136], ["Ni", 0.836, 4.423, 21.181], ["Ni", 4.181, 4.42, 21.185], ["Ni", 5.854, 2.818, 22.558], ["Ni", 2.507, 2.818, 22.558], ["Ni", 0.836, 6.646, 22.609], ["Ni", 4.181, 6.646, 22.608], ["Si", 5.853, 5.07, 22.77], ["Si", 2.508, 5.07, 22.77]], "upper_crystal": {"fills_the_heights_above_A": 23.085, "vectors_A": [[-3.3447, 0.0, 0.0], [0.0, -7.5588, 0.0], [0.0, 3.4559, 3.7655]], "atoms_A": [["Ni", 7.525, 3.193, 18.851], ["Ni", 5.853, 6.919, 18.793], ["Ni", 5.853, 8.146, 21.136], ["Ni", 7.525, 4.419, 21.194], ["Si", 7.525, 6.268, 17.215], ["Si", 5.853, 4.709, 19.634], ["Si", 5.853, 5.07, 22.772], ["Si", 7.525, 6.629, 20.353]]}}, "notes_on_the_results": {"doubts": ["Few or none of the search's random starts led straight to this form, so a lower one may well exist."]}, "run_times": ["r²SCAN relaxation between two leads, in our DFT code (148 atoms): 13 s on one H200.", "r²SCAN transmission in our DFT code (212 atoms): 442 s on one H200.", "PBEsol transmission in our DFT code (212 atoms): 318 s on one H200.", "LAK transmission in our DFT code (212 atoms): 558 s on one H200."]}